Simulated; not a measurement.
{"formula": "Sm2SiO4Te", "space_group": "Pbcm", "property": "lattice thermal conductivity", "of": {"temperature_K": 300}, "method": {"name": "the phonons' Boltzmann equation with three-phonon, four-phonon and isotope scattering, and wave-like tunnelling between branches, on forces from r²SCAN", "program": "Our DFT code, phono3py 4.13 and FourPhonon 1.3, with our own scripts for the force constants", "known_error": "In our test of r²SCAN near 300 K on 44 crystals that are bonded in three dimensions, it lay typically 13% above single crystals' measured values and 50% above polycrystals', and one in ten was off by a factor of 2."}, "notes": ["The conductivity is a mean over directions, for the perfect lattice as it is at 0 K, whether or not that survives to this temperature.", "The force constants were fitted to the forces in 46 randomly displaced supercells, with Born charges found by perturbation theory in our DFT code with r²SCAN.", "The strongest bonds set the cubic forces' share, which says little of a loosely held atom.", "The carriers' medians are weighted by the heat that each mode carries, and that of the free path needn't be the product of the other two. These medians follow whichever modes still carry the heat, so more scattering can raise them.", "Branches are counted from the lowest at each wavevector.", "The phonons' mesh has 147 wavevectors, and a listed mode's share of the heat is that of all its equivalent wavevectors together. The modes nearest Γ also stand for the longer waves that the mesh misses, so their shares, and those of the lowest frequencies, depend on the mesh.", "Tunnelling between branches is in the conductivity, and is left out of the shares of the heat and of the medians.", "The 4f levels of Sm, which scatter phonons and hold heat in a real crystal, are left out.", "An element's sites are numbered in the order in which the structure lists them.", "Wavevectors q are in the reciprocal axes of the conventional cell.", "Our tests of these vibrations against measurement had no crystal with a partly filled 4f shell in the core.", "The values leave out spin–orbit coupling.", "The remaining notes are on the crystal's structure and ground state.", "Sm is calculated as trivalent, with its 4f electrons held in the core, so their moment and levels are left out. Its PAW file is pslibrary's, regenerated with an added f projector that was set by agreement with VASP.", "Sm's empty 4f level may really lie below the conduction band, and narrow the gap.", "The gap in r²SCAN is usually too narrow, unless a real 4f level lies inside it.", "The ground state's values with spin–orbit coupling are our DFT code's without it, plus the changes that VASP finds in r²SCAN, since our DFT code can't add it with our PAW files that hold 4f electrons in the core."], "values": {"conductivity_W_per_m_K": 2.7, "conductivity_by_axis_W_per_m_K": {"a": 2.7, "b": 3.3, "c": 2.1}, "isotopically_pure_conductivity_W_per_m_K": 2.8, "conductivity_in_100_nm_grains_W_per_m_K": 2.1, "conductivity_by_axis_within_one_100_nm_grain_W_per_m_K": {"a": 2.1, "b": 2.6, "c": 1.7}, "frequency_below_which_heat_is_carried_in_100_nm_grains_cm-1": {"50%": 67, "90%": 253}, "percent_of_heat_by_the_lowest_three_branches_in_100_nm_grains": 37, "lattice_thermal_diffusivity_mm2_per_s": 1.3, "isochoric_heat_capacity_MJ_per_m3_K": 2.06, "heat_carriers": {"median_free_path_nm": 15, "median_speed_km_per_s": 2.0, "median_lifetime_ps": 7.4, "percent_of_heat_capacity_that_carries_half_the_heat": 1.4}, "frequency_below_which_heat_is_carried_cm-1": {"50%": 57, "90%": 172}, "percent_of_heat_by_frequency_cm-1": {"0 to 50": 43, "50 to 100": 35, "100 to 150": 9, "150 to 200": 3, "200 to 250": 2, "250 to 300": 2, "300 to 350": 1, "over 350": 5}, "percent_of_heat_by_branch": {"1": 17, "2": 20, "3": 9, "4": 9, "5": 4, "6": 3, "7 to 96": 39}, "modes_that_carry_the_most_heat": [{"branch": 3, "at": "q = (0, 1/7, 0)", "equivalent_wavevectors": 2, "frequency_cm-1": 34, "speed_km_per_s": 4.9, "lifetime_ps": 23, "percent_of_heat": 3.5}, {"branch": 4, "at": "q = (1/7, 0, 0)", "equivalent_wavevectors": 2, "frequency_cm-1": 42, "speed_km_per_s": 5.2, "lifetime_ps": 15, "percent_of_heat": 3.2}, {"branch": 1, "at": "q = (0, 1/7, 0)", "equivalent_wavevectors": 2, "frequency_cm-1": 18, "speed_km_per_s": 2.6, "lifetime_ps": 60, "percent_of_heat": 2.7}, {"branch": 4, "at": "q = (1/7, 1/7, 0)", "equivalent_wavevectors": 4, "frequency_cm-1": 53, "speed_km_per_s": 4.1, "lifetime_ps": 12, "percent_of_heat": 2.7}, {"branch": 2, "at": "q = (0, 1/7, 0)", "equivalent_wavevectors": 2, "frequency_cm-1": 19, "speed_km_per_s": 2.9, "lifetime_ps": 47, "percent_of_heat": 2.6}, {"branch": 2, "at": "q = (1/7, 0, 0)", "equivalent_wavevectors": 2, "frequency_cm-1": 22, "speed_km_per_s": 2.8, "lifetime_ps": 38, "percent_of_heat": 2.4}, {"branch": 2, "at": "q = (0, 0, 1/3)", "equivalent_wavevectors": 2, "frequency_cm-1": 28, "speed_km_per_s": 2.5, "lifetime_ps": 33, "percent_of_heat": 2.4}, {"branch": 2, "at": "q = (1/7, 1/7, 1/3)", "equivalent_wavevectors": 8, "frequency_cm-1": 41, "speed_km_per_s": 2.5, "lifetime_ps": 11, "percent_of_heat": 2.0}], "heat_capacity_weighted_anharmonic_linewidth_percent_of_frequency": 1.7, "cubic_forces_at_classical_thermal_displacements_percent_of_harmonic": 14, "four_phonon_percent_of_heat_carrying_phonons_scattering": 10, "tunnelling_percent_of_conductivity": 9}, "structure": {"cell": {"a": 6.239, "b": 7.13, "c": 11.138}, "sites": [["Sm", "4c", 0.1113, 0.25, 0], ["Sm", "4d", 0.388, 0.537, 0.25], ["Si", "4c", 0.6125, 0.25, 0], ["O", "8e", 0.2308, 0.5754, 0.0352], ["O", "8e", 0.4492, 0.2324, 0.6159], ["Te", "4d", 0.0963, 0.9173, 0.25]], "relaxed_in": "r²SCAN", "starting_structure": "a measured one from the Crystallography Open Database"}, "ground_state": {"method": "r²SCAN", "program": "our DFT code", "energy_above_hull_meV_per_atom": 0, "magnetic_order_without_4f_moments": "none"}, "notes_on_the_results": {"notes": ["The conductivity would be 12% higher without four-phonon scattering, and unchanged in the relaxation-time approximation.", "Our own correction for the longest sound waves, which phono3py's mesh samples poorly, gives 12% of the conductivity.", "The grains' walls are taken to scatter every phonon. The conductivity in grains includes 0.25 W/(m K) of tunnelling, which was calculated again with the walls' scattering added to the modes' widths. The values by axis within one grain include tunnelling.", "Tunnelling isn't calculated again for the mean values without four-phonon scattering and with one isotope of each element, but is held at 0.25 W/(m K).", "By the fitted force constants, the lowest optical mode at Γ is 41 cm⁻¹, with 85% of its kinetic energy on Sm (84% on Sm1); and the lowest mode of the waves that double the cell, at q = (0, 0, 1/2), is 39 cm⁻¹, moving the atoms mostly along b, with 57% of its kinetic energy on Sm (36% on Sm1 and 21% on Sm2) and 30% on Te. Under 40 cm⁻¹ the fit can be off by tens of cm⁻¹, and can hide a weak instability. A mode can be low because its atoms are heavy, so these shares needn't show which atom is held most loosely.", "A separate calculation of its harmonic spectrum, by frozen waves, found no imaginary mode at its own wavevectors."]}, "run_times": {"this_property": ["Drawing of randomly displaced supercells: 2 s on 4 vCPUs (AMD EPYC).", "Our DFT code, r²SCAN single point, 50 runs: from 5 s (96 atoms, 2 k-points) to 91 s (160 atoms, 4 k-points) on 16 vCPUs, summing to 23 min.", "Our DFT code, r²SCAN DFPT permittivity and Born charges with their ground state (32 atoms, 36 k-points, 256-point k-mesh for the field's response in a reduced basis): 8.4 min on 16 vCPUs (Intel Xeon).", "phono3py and FourPhonon, phonon Boltzmann transport with three-phonon scattering and randomly sampled four-phonon processes, after a fit of force constants to given forces (32 atoms, 147 three-phonon q-points): 6.6 min on 16 vCPUs (AMD EPYC).", "Together these used 10 vCPU-hours."]}}